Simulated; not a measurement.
{"formula": "Ag3Pt3Te8", "space_group": "R-3m", "property": "optical response and colour of a metal", "method": {"name": "r²SCAN+rVV10", "program": "dft", "known_error": "In our tests on 21 metals, its reflectance near 633 nm missed the measured one by 4 percentage points in the median, but by 19 to 28 in copper, TiN and AuAl₂, and in an earlier test by 38 in VN."}, "notes": ["The spectrum is that of independent particles, without local fields or spin–orbit coupling. The free electrons' damping isn't calculated, but taken as 0.1 eV. The transitions between bands are smeared by 0.1 eV, and their lifetimes, which would smooth peaks and dips, are left out.", "A reflectance is a flat surface's at normal incidence, and the colour is that of its mirror reflection in daylight. They and ε are means over polarisations. The film is free-standing and has that mean ε, and the sunlight is AM1.5G. The sphere is far smaller than the wavelength, and a value for a range is a mean over photon energy.", "r²SCAN+rVV10 puts the filled d bands of Ag too high, so any transitions from them begin too low, in a true metal by some tenths of an eV.", "The lowest plasmon is taken as the first energy at which ε₁ rises through zero with an ε₂ under 2, or under 5 if that zero is sharp. The strongest peak of energy loss can lie far higher. Over 8 eV ε₁ often grazes zero, so the plasmon can be many eV wide, and another zero could have counted. Its energy hasn't been tested against measurement."], "structure": {"cell": {"a": 8.135, "c": 19.845}, "sites": [["Ag", "3a", 0, 0, 0], ["Ag", "6c", 0, 0, 0.3784], ["Pt", "9d", 0.5, 0, 0.5], ["Te", "6c", 0, 0, 0.2359], ["Te", "18h", 0.1522, 0.8478, 0.0921]], "relaxed_in": "r²SCAN+rVV10", "starting_structure": "a calculated one from the Alexandria database"}, "values": {"unscreened_plasma_energy_of_free_electrons_eV": 2.72, "least_unscreened_plasma_energy_over_polarisations_eV": 2.62, "polarisation_of_plasmon_and_onset": "none, as they are those of the mean ε", "lowest_plasmon_eV": 16.25, "interband_onset_eV": null, "reflectance_percent": {"450 nm": 42, "550 nm": 44, "633 nm": 45, "650 nm": 45}, "permittivity_at_633_nm": {"ε1": 4.0, "ε2": 15}, "interband_ε2": {"0.5 eV": 22, "0.75 eV": 24, "1 eV": 16, "1.25 eV": 17, "1.5 eV": 15, "2 eV": 15, "3 eV": 9.3, "5 eV": 9.2}, "colour_CIELAB": {"L*": 73, "a*": -1, "b*": 3, "C*": 3}, "sunlight_absorbed_by_an_opaque_piece_percent": 53, "daylight_through_a_10_nm_film_percent": 32, "width_of_hyperbolic_range_eV": 0.0, "absorption_of_a_small_sphere_in_water_um2_per_um3": {"400 to 700 nm": 18, "700 to 1350 nm": 7.2}, "mean_interband_ε2_from_800_to_2500_nm": 19}, "ground_state": {"method": "r²SCAN+rVV10", "program": "dft", "energy_above_hull_meV_per_atom": 110, "magnetic_order": "none"}, "notes_on_the_results": {"notes": ["The free electrons' plasma energy is 2.72 eV (2.8 across c and 2.6 along c). The mean ε₁ first rises through zero at 0.92 eV, but with an ε₂ of 19 that is too damped to count as a plasmon. The lowest zero that is sharp, or has little loss, is the plasmon at 16.25 eV. By axis, the lowest plasmons are: none under 8 eV (a zero at 0.78 eV is too damped) across c and 7.91 eV (a zero at 0.52 eV is too damped) along c.", "Up to 8 eV, the mean ε₂ of the transitions between bands has a local peak of 9.7 at 5.2 eV. It is already over 1 at 0.3 eV, the lowest energy that is looked at, so no onset is given. A clear window, in which it stays under 1 just above the plasmon, is looked for only where the plasmon lies under 5 eV.", "At 633 nm, depending on the polarisation, it reflects 46% across c and 43% along c, a contrast of 3 points.", "Between 0.5 and 5 eV, a small sphere of it in water absorbs with its most prominent peak at 3.80 eV, where its cross-section for each volume is 48 μm² per μm³ and ε is −0.33 + 6.3i for the polarisation that absorbs most. The sphere's plasmon needs ε₁ near −3.5 and a small ε₂.", "From 3.32 eV to 3.85 eV, ε₁ is negative for one polarisation and positive for another, and that is the widest of several such stretches. But to count as hyperbolic it has to be larger in size than ε₂ in both, and no such range is 0.05 eV wide. Within that stretch it comes nearest at 3.72 eV, where ε is −0.55 + 7.0i across c and 1.1 + 5.9i along c."]}, "run_times": {"this_property": ["r²SCAN+rVV10 single point with independent-particle optics (14 atoms, 196 k-points, 98-point k-mesh for the optics, 240 bands, k·p interpolation between the k-points): 83 s on 16 vCPUs (Intel Xeon)."]}}